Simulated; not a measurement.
{"formula": "ScAl(BO3)2", "space_group": "R-3", "property": "electronic permittivity and Born charges", "method": {"name": "HSE06 perturbation theory, with the ions held, on the structure from r²SCAN", "program": "dft", "known_error": "In our tests of HSE06 on 19 crystals without moments, the electronic permittivity was typically 2% from the measured one, and at worst 35% too low."}, "notes": ["The indices and the reflectance, at normal incidence, hold well below the gap and above the vibrations, and the polarisability is by Clausius and Mossotti's relation. A single permittivity is a mean over directions, and the single index and the reflectance follow from the mean electronic permittivity. The principal indices are listed lowest first, and the birefringence is their spread.", "Tensors have x along a and y in the plane of a and b, and a Born tensor is that of the atom at its site's listed position, with a row for each direction of the field.", "The structure's stability wasn't tested in HSE06.", "The remaining notes are on the crystal's structure and ground state.", "The gap in r²SCAN is typically 20 to 30% too narrow, by our tests."], "structure": {"cell": {"a": 4.603, "c": 14.594}, "sites": [["Sc", "3a", 0, 0, 0], ["Al", "3b", 0, 0, 0.5], ["B", "6c", 0, 0, 0.2425], ["O", "18f", 0.0226, 0.3097, 0.2443]], "relaxed_in": "r²SCAN", "starting_structure": "a calculated one, made by putting other elements into a structure from the Materials Project or the Crystallography Open Database and relaxing it with the learned potential PET-OMat"}, "values": {"electronic_permittivity": 3.23, "refractive_index": 1.8, "principal_refractive_indices": [1.748, 1.823, 1.823], "birefringence": 0.075, "reflectance_below_the_gap": 0.081, "electronic_polarisability_Å3_per_formula_unit": 9.09, "electronic_permittivity_tensor": [[3.32, 0, 0], [0, 3.32, 0], [0, 0, 3.06]], "born_charges_e": [{"site": "Sc", "mean": 3.84, "tensor": [[3.85, 0.23, 0], [-0.23, 3.85, 0], [0, 0, 3.84]]}, {"site": "Al", "mean": 3.29, "tensor": [[3.26, -0.04, 0], [0.04, 3.26, 0], [0, 0, 3.34]]}, {"site": "B", "mean": 2.26, "tensor": [[2.85, -0.21, 0], [0.21, 2.85, 0], [0, 0, 1.1]]}, {"site": "O", "mean": -1.94, "tensor": [[-2.0, 0.41, 0.43], [0.33, -2.27, 0.11], [0.38, 0.12, -1.56]]}]}, "ground_state": {"method": "r²SCAN", "program": "dft", "energy_above_hull_meV_per_atom": 2, "magnetic_order": "none"}, "run_times": {"this_property": ["HSE06 single point (10 atoms, 25 k-points): 6 s on 16 vCPUs (AMD EPYC).", "HSE06 DFPT permittivity and Born charges with their ground state (10 atoms, 25 k-points, further k-points of its own for the field's response): 16 s on 16 vCPUs (AMD EPYC).", "Together these used 5.9 vCPU-minutes."]}}